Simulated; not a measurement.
{"defect": "one of the stack's own Ge–Ge bonds", "passivant": "O", "place": "1.1 Å into the Ge from interface 1, Ge(001) under GeO₂", "stack": "GeO₂ on Ge(001)", "series": ["the passivants of one bond (at Ge89–Ge96, one of the stack's own Ge–Ge bonds) in a stack of GeO₂ on Ge(001), by the passivant"], "model": "The clean cell has 193 atoms and is 11.4 × 11.4 Å in the plane. It repeats 18 Å of Ge and 11 Å of amorphous GeO₂, with no vacuum. In the plane the Ge has r²SCAN's lattice constant (a = 5.677 Å). The film is one small, fully bonded network of about 3.6 g/cm³, which stands in for the glass. The channel's atoms with one, two and three bonds to O number 4, 4 and 0 at interface 1, and 1, 4 and 3 at interface 2. The cell is one of 48 networks that were annealed by switching bonds under a model of springs, with six H atoms on chosen sorts of site. The learned potential PET-MAD relaxed the lowest, and r²SCAN chose among eight for a low energy, a clean gap, a small field in the channel and a usual density. The cell was aged until 47 anneals and pushes with PET-MAD proposed nothing that r²SCAN put 0.01 eV lower. r²SCAN then relaxed its atoms and its period. A real interface has many local structures, and this is only one.", "method": "Plane-wave PAW DFT in our DFT code, with waves that fade out about a cutoff of 510 eV and end at 561, the one k-point (¼, ¼, ¼) and 0.01 eV of Gaussian smearing. The meta-GGA r²SCAN and the screened hybrid HSE06 each relaxed all the atoms, at a fixed lattice. The learned potential PET-MAD, which knows no charge, relaxed 44 starts of the bare defect and 44 with the passivant, and proposed their forms. Rough neutral single points, and then the relaxed states' orbitals, suggested which charges could be stable with the Fermi level between about -1.6 and 1.6 eV on HSE06's scale below. No charge past ±4 was tried, nor past ±2 in a cell that differs from the clean one only by an O atom or an added H. r²SCAN relaxed the likeliest forms, and any that were built by rule, with the charge +2, +1 or 0 when bare and 0, −1 or −2 with the passivant. In each charge that the bare defect or the passivated one held, it also relaxed any new form among the lowest two that another learned potential found from those forms and 32 or more distortions. For the bare and the passivated defect that search had two rounds, whose starts and forms are counted together, repeats included. The second had more and other distortions, and handed up to twice as many forms to r²SCAN. HSE06 relaxed the lowest of them, and further starts. Each charge's lowest state was then solved again with a free spin and a search for lower electronic states. A charge counts only if it stays at the defect, and its periodic images are removed by this study's own solution of Komsa and Pasquarello's model for layered dielectrics. The single points are only of the charges that HSE06 holds. So small a cell can't show a shallow level. A layer's band edges are calculated apart, in the same functional on a k-mesh, and lined up by the potential at its inner atoms. They are the bulk material's, and lack a thin layer's confinement, though a monolayer's are those of the lone sheet. A crystal's have r²SCAN's shift from spin–orbit coupling, which nothing else has, and a glass's lie in the tails of its bands. No energy has vibrations or temperature.", "known_errors": "Against 10 measured activation energies of H₂'s reaction with dangling bonds and of the H's loss, with zero-point terms, HSE06 was 0.35 eV off on average (16% of their size). That missed our marks, but beat predicting no change between like cases. The others' mean misses were: HISS 0.36 eV (17%), r²SCAN 0.39 eV (18%). At the Si and Ge of a channel, its barriers counted from H₂ in the gas were on average 0.33 eV too low (21%), and its energies to free an H atom 0.48 eV too high (18%). Some of the measured barriers count from H₂ dissolved in the oxide, which could move that first error by 0.1 eV (6%) either way. Those are all in Si, SiGe, SiC or SiO₂, and no other material's, passivant's or step's energy was checked. r²SCAN's anharmonic X–H stretches were on average 2.6% from 12 measured ones, some of them on free surfaces. That failed our check, as it did no better between like cases than predicting no change. Against 10 measured levels of dangling bonds at Si and SiC under SiO₂, HSE06 was 0.58 eV off on average (28% of the gap). That failed our check, as it did no better between like cases than predicting no change. On Si its +1/0 levels were on average 0.31 eV too low (28%), and its 0/−1 levels 0.13 eV too high (12%). On SiC those of a C adatom over a second-layer C, which may not be the measured centre, were 2.01 eV too high (62%). Against 46 measured levels of main-group defects in bulk crystals, placed in the middle of such stacks' channels, HSE06 gave a value for 43, and was 0.13 eV off on average (7% of the gap). That missed our marks, but beat predicting no change between like cases. Against 24 measured levels of transition metals placed likewise, HSE06 was 0.18 eV off on average (13% of the gap). That passed our check. Against 9 measured levels in insulators, which are less surely assigned, HSE06 gave a value for 7, and was 0.54 eV off on average (8% of the insulator's calculated gap), mostly too low. That missed our marks, but beat predicting no change between like cases. Against 36 measured valence offsets at insulators, HSE06 was 0.73 eV off on average (36% of their size), mostly too low. That missed our marks, but beat predicting no change between like cases. HSE06's isotropic hyperfine couplings were a median of 22% from 9 measured ones. That missed our marks, but beat predicting no change between like cases. This stack's HSE06 barrier for holes from Ge into amorphous GeO₂, as a mean over its interfaces, is 0.64 eV (16%) under the median of 3 laboratories' measurements, which span 0.9 eV. A 4×4 k-mesh moved r²SCAN's formation energies of seven defects by up to 0.03 eV (about 1%) in a stack on Si that is 12 Å wide, and a Si vacancy's by 0.18 eV (about 5%) in one of 11 Å. The search for forms had one round unless the method says two, and it can miss a lower one, above all in a glass. After one round, a harder search put some charge over 0.1 eV lower in r²SCAN in 18 of 70 random defects, by 0.55 eV on average (19% of those formation energies) and up to 1.3. After two, a third round did so in 8 of 50 others, by 0.47 eV on average (23% of those formation energies) and up to 1.0. A state with fewer than two unpaired electrons had our DFT code's light search for lower electronic states, and its standard one lowered none of 180 such states. In 139 defects, VASP's r²SCAN levels on the same structures differed by 0.02 eV on average (0.8% of the first layer's HSE06 gap). In 73 cases drawn at random, a wider search from another seed found a passivated form over 0.1 eV lower in r²SCAN for 21, by up to 3.44 eV (74% of its binding energy). In 69 cases, VASP's r²SCAN binding energy on the same structures differed by 0.03 eV on average (0.5%).", "notes": ["Bare: Other charges were tried only in r²SCAN, which gave none that HSE06 took up. This cell can't show a shallow level.", "With the passivant: At a level outside the gap of Ge, one of the two charges would in time give its carrier to those bands. It stays at the defect here, since this thin cell's gap is wider or its own atoms hold it."], "conventions": "Edges, levels and orbitals count from each functional's own valence edge of Ge, where that layer comes nearest to the bare defect. A built-in field makes that edge vary with depth, which moves any energy that changes the charge. A binding energy is what it takes to remove the passivant, and a reaction energy is negative where passivation gives energy off. An energy at an edge or at mid-gap has the Fermi level there in Ge, and each defect in its lowest held charge. Atoms keep their numbers in the clean stack, added ones follow those, and z runs across the layers. Each near atom is at its periodic image nearest the defect, so a bond may cross the cell's edge. An IAO charge is an atom's charge in our DFT code's intrinsic atomic orbitals.", "band_edges_eV": {"HSE06": {"Ge": {"valence": 0.0, "conduction": 0.67}, "amorphous GeO₂": {"valence": -3.55, "conduction": 1.64}}, "HISS": {"Ge": {"valence": 0.0, "conduction": 0.93}, "amorphous GeO₂": {"valence": -4.05, "conduction": 2.23}}, "TASK": {"Ge": {"valence": 0.0, "conduction": 0.73}, "amorphous GeO₂": {"valence": -3.13, "conduction": 2.1}}, "r²SCAN": {"Ge": {"valence": 0.0, "conduction": 0.26}, "amorphous GeO₂": {"valence": -2.88, "conduction": 1.06}}, "G₀W₀ from HSE06, in the bulk crystal, on HSE06's scale, with no like correction to the defect's levels": {"known_error": "G₀W₀'s edges aren't shown to be better than the hybrids'.", "Ge": {"valence": -0.51, "conduction": 0.27}}}, "binding_energy_eV": {"against a free O atom": {"with both in charge 0": {"HSE06": 5.01, "HISS": 5.09, "r²SCAN": 5.32}, "at the valence edge": {"HSE06": 5.01, "HISS": 5.09, "r²SCAN": 5.32}, "at mid-gap": {"HSE06": 5.01, "HISS": 5.09, "r²SCAN": 5.32}, "at the conduction edge": {"HSE06": 5.01, "HISS": 5.09, "r²SCAN": 5.32}}}, "reaction_energy_at_mid-gap_eV": {"exchanging atoms with O₂ molecules": {"HSE06": -2.3, "HISS": -2.56, "r²SCAN": -2.49}, "from H₂O, giving off H₂": {"HSE06": 0.32, "HISS": 0.2, "r²SCAN": -0.01}}, "effect on the gap of Ge": {"bare, it is neutral across the gap; with the passivant, it is neutral across the gap": ["HSE06", "HISS", "TASK", "r²SCAN"]}, "lowest_held_charges_as_the_Fermi_level_rises_through_that_gap": {"bare": {"HSE06": ["0"], "HISS": ["0"], "TASK": ["0"], "r²SCAN": ["0"]}, "passivated": {"HSE06": ["0"], "HISS": ["0"], "TASK": ["0"], "r²SCAN": ["0"]}}, "charge_transition_levels_eV": {"bare": "No deep level was found.", "passivated": {"0/−2": {"HSE06": 1.28, "HISS": 1.65, "TASK": 1.28, "r²SCAN": 0.99}}}, "agreement_of_the_functionals": {"spread_of_the_binding_energy_at_mid-gap": "0.31 eV, or 6% of HSE06's binding energy", "all_give_the_reaction_with_the_elements_one_sign": true}, "bare_at_mid-gap_in_HSE06": [{"charge": "0", "net_spin_moment_mu_B": 0, "atoms": [{"atom": "Ge89", "bonds_angstrom": {"O192": 1.785, "Ge86": 2.424, "Ge83": 2.46, "Ge96": 2.509}, "bond_angles_degrees": [100.8, 104.0, 106.2, 109.0, 111.3, 124.4], "iao_charge": 0.46, "iao_charge_in_the_clean_stack": 0.46}, {"atom": "Ge96", "bonds_angstrom": {"O150": 1.779, "Ge87": 2.42, "Ge88": 2.441, "Ge89": 2.509}, "bond_angles_degrees": [100.0, 106.4, 106.5, 109.4, 114.4, 119.0], "iao_charge": 0.45, "iao_charge_in_the_clean_stack": 0.45}], "distances_across_the_defect_angstrom": {"Ge89–Ge96": 2.51}, "largest_move_of_a_host_atom_angstrom": {"within 5 Å": 0.01, "beyond": 0.0}, "included_correction_for_periodic_images_eV": 0.0}], "passivated_in_HSE06": [{"charge": "0", "net_spin_moment_mu_B": 0, "atoms": [{"atom": "O194", "bonds_angstrom": {"Ge89": 1.769, "Ge96": 1.769}, "bond_angles_degrees": [143.5], "iao_charge": -0.85}, {"atom": "Ge89", "bonds_angstrom": {"O194": 1.769, "O192": 1.769, "Ge86": 2.407, "Ge83": 2.442}, "bond_angles_degrees": [94.5, 98.3, 105.1, 112.3, 116.0, 127.8], "iao_charge": 0.91, "iao_charge_in_the_clean_stack": 0.46}, {"atom": "Ge96", "bonds_angstrom": {"O150": 1.765, "O194": 1.769, "Ge87": 2.405, "Ge88": 2.413}, "bond_angles_degrees": [95.2, 101.2, 103.9, 113.2, 119.8, 121.0], "iao_charge": 0.89, "iao_charge_in_the_clean_stack": 0.45}], "distances_across_the_defect_angstrom": {"Ge89–Ge96": 3.36}, "new_bonds_angstrom": {"Ge89–O194": 1.77, "Ge96–O194": 1.77}, "broken_bonds_angstrom": {"Ge89–Ge96": 3.36}, "largest_move_of_a_host_atom_angstrom": {"within 5 Å": 0.55, "beyond": 0.11}, "included_correction_for_periodic_images_eV": 0.0, "near_atoms_angstrom": {"O194": [0.11, -0.13, 0.33], "Ge89": [1.09, 1.29, -0.06], "Ge96": [-1.2, -1.16, -0.27], "O150": [-1.95, -1.4, 1.31], "O192": [1.11, 2.04, 1.54], "Ge83": [2.87, 0.01, -1.13], "Ge86": [-0.08, 2.85, -1.47], "Ge88": [0.05, -2.93, -1.34], "Ge87": [-2.87, 0.05, -1.51], "Ge122": [-0.98, -1.39, 2.77], "Ge131": [1.0, 1.05, 2.98], "Ge75": [1.46, -1.4, -2.66], "O146": [-0.51, 0.2, 3.33], "O156": [0.48, -2.34, 2.59], "Ge78": [-1.48, 1.47, -2.9], "O141": [2.3, -0.11, 2.8], "Ge126": [2.13, -1.83, 2.96], "Ge93": [-4.14, 1.3, 0.1], "Ge94": [-1.2, 4.44, -0.02], "Ge80": [-1.45, -4.27, -2.72], "O181": [-3.83, -3.47, 1.46]}}, {"charge": "−2", "net_spin_moment_mu_B": 0, "atoms": [{"atom": "O194", "bonds_angstrom": {"Ge96": 1.78, "Ge83": 1.852}, "bond_angles_degrees": [128.9], "iao_charge": -0.84}, {"atom": "Ge89", "bonds_angstrom": {"O192": 1.848, "Ge83": 2.516, "Ge86": 2.531}, "bond_angles_degrees": [90.7, 94.9, 100.4], "iao_charge": 0.34, "iao_charge_in_the_clean_stack": 0.46}, {"atom": "Ge96", "bonds_angstrom": {"O150": 1.77, "O194": 1.78, "Ge88": 2.396, "Ge87": 2.45}, "bond_angles_degrees": [96.8, 97.1, 99.8, 116.8, 123.0, 123.6], "iao_charge": 0.87, "iao_charge_in_the_clean_stack": 0.45}, {"atom": "Ge74", "bonds_angstrom": {"Ge68": 2.491, "Ge82": 2.504, "Ge65": 2.504}, "bond_angles_degrees": [98.5, 99.6, 103.7], "iao_charge": -0.17, "iao_charge_in_the_clean_stack": 0.0}, {"atom": "Ge83", "bonds_angstrom": {"O194": 1.852, "Ge89": 2.516, "Ge75": 2.522, "Ge92": 2.546}, "bond_angles_degrees": [94.3, 95.7, 106.5, 107.9, 111.4, 135.5], "iao_charge": 0.35, "iao_charge_in_the_clean_stack": -0.06}], "distances_across_the_defect_angstrom": {"Ge89–Ge96": 4.7}, "new_bonds_angstrom": {"Ge83–O194": 1.85, "Ge96–O194": 1.78}, "broken_bonds_angstrom": {"Ge74–Ge83": 3.08, "Ge89–Ge96": 4.7}, "largest_move_of_a_host_atom_angstrom": {"within 5 Å": 1.87, "beyond": 0.24}, "localised_orbitals": [{"eV": 0.0, "spin": "both", "filling": 1.0, "share_on_the_near_atoms": 0.62, "largest_shares": {"Ge89": 0.22, "Ge83": 0.08, "Ge86": 0.07, "O194": 0.05}}], "included_correction_for_periodic_images_eV": 0.14}], "higher_forms_with_the_passivant": {"charge −2": {"r²SCAN": [{"eV_higher": 0.04, "net_spin_moment_mu_B": 0, "new_bonds_angstrom": {"Ge83–O194": 1.81, "Ge92–O194": 1.75}, "broken_bonds_angstrom": {"Ge83–Ge92": 3.36, "Ge89–Ge96": 3.75}}]}}, "charges_tried_and_not_held_with_the_passivant": {"HSE06": {"−1": "an electron lay in the stack's own empty states, wholly or in part"}, "r²SCAN": {"−1": "an electron lay in the stack's own empty states, wholly or in part"}}, "run_times": ["r²SCAN relaxation in our DFT code, 8 runs (193 atoms): 119 to 732 s each on 16 vCPUs (AMD EPYC, Intel Xeon).", "search of the defect's forms with the learned potential PET-MAD, 4 runs (193 to 194 atoms): 108 to 213 s each on 16 vCPUs (AMD EPYC, Intel Xeon).", "r²SCAN single point with a search for lower states in our DFT code, 2 runs (193 atoms): 159 to 292 s each on 16 vCPUs (AMD EPYC, Intel Xeon).", "r²SCAN rough single points on the proposed forms in our DFT code, 4 runs (193 to 194 atoms): 49 to 156 s each on 16 vCPUs (AMD EPYC, AMD EPYC 9755, Intel Xeon 6975P-C).", "relaxations with a learned potential, and not DFT, 6 runs (193 to 194 atoms): 5 to 11 s each on one shared H100.", "HSE06 relaxation in our DFT code, 2 runs (193 atoms): 305 to 317 s each on 32 vCPUs (AMD EPYC, Intel Xeon).", "HSE06 single point with a search for lower states in our DFT code (193 atoms): 48 s on one H200.", "HSE06 single point with a search for lower states in our DFT code (193 atoms): 1,381 s on 32 vCPUs (AMD EPYC 9755).", "HISS single point with a search for lower states in our DFT code (193 atoms): 892 s on 32 vCPUs (AMD EPYC).", "HISS single point with a search for lower states in our DFT code (193 atoms): 60 s on one H200.", "TASK single point with a search for lower states in our DFT code, 2 runs (193 atoms): 150 to 205 s each on 16 vCPUs (AMD EPYC).", "r²SCAN relaxation in our DFT code, 11 runs (193 to 194 atoms): 12 to 37 s each on one H100.", "r²SCAN single point with a search for lower states in our DFT code, 2 runs (194 atoms): 13 s each on one H100.", "HSE06 relaxation in our DFT code, 3 runs (194 atoms): 19 to 75 s each on one H100.", "HSE06 single point with a search for lower states in our DFT code, 2 runs (194 atoms): 43 s each on one H100.", "HISS single point with a search for lower states in our DFT code, 2 runs (194 atoms): 57 s each on one H100.", "TASK single point with a search for lower states in our DFT code, 2 runs (194 atoms): 13 to 14 s each on one H100."]}